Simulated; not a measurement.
{"formula": "InSe", "space_group": "R3m", "property": "pair of antisites", "of": {"defect": "In and Se on each other's sites", "ends_as": "another defect, in which an exchanged atom lies far from the site that it was given", "charge": 0}, "method": {"name": "r²SCAN+rVV10 supercell, relaxed in a fixed cell", "program": "dft", "known_error": "It wasn't checked against measurement; in seven tests a larger cell changed it by up to 0.34 eV, and may change it by more where the two atoms aren't neighbours or leave their sites."}, "notes": ["Two nearby atoms of unlike elements, from among In and Se, were exchanged in a supercell of 64 atoms that repeats every 12.5 Å, and all atoms were relaxed in the fixed cell.", "Only the neutral defect was calculated, though in a crystal with a gap a charged one may cost less.", "An element's sites are numbered in the order in which the structure lists them."], "caution": "Some of these results are doubtful; see the notes after them.", "structure": {"cell": {"a": 4.019, "c": 25.252}, "sites": [["In", "3a", 0, 0, 0], ["In", "3a", 0, 0, 0.1103], ["Se", "3a", 0, 0, 0.2832], ["Se", "3a", 0, 0, 0.4938]], "relaxed_in": "r²SCAN+rVV10", "starting_structure": "a calculated one from the Materials Project"}, "values": {"energy_to_exchange_two_nearby_atoms_eV": 4.59}, "ground_state": {"method": "r²SCAN+rVV10", "program": "dft", "energy_above_hull_meV_per_atom": 0, "magnetic_order": "none"}, "notes_on_the_results": {"notes": ["The cheapest pair that stays exchanged is In1–Se2 (4.94 Å), whose exchange takes 4.59 eV.", "The exchanged Se ends 1.5 Å and the exchanged In ends 2.1 Å from the site that it was given, so the energy is that of what the swap turns into, and not of a plain pair of antisites. The distances that shorten by 0.4 Å or more, to under 3.6 Å, are 2 In–Se from 3.87 to 2.72 Å, 1 In–In from 4.02 to 3.04 Å, 1 In–Se from 4.02 to 3.17 Å, 3 In–Se from 4.02 to 3.33 Å, 1 In–In from 4.02 to 3.58 Å, 1 In–Se from 5.58 to 3.57 Å and 1 more, which may include new bonds. Besides, 3 Se and 1 In move by 0.6 to 2.1 Å.", "The crystal's gap in r²SCAN+rVV10 is 0.80 eV, and the swap leaves no level deep in it, and no free electrons or holes.", "A learned potential (PET-OMat) gave DFT its first guesses. It also pushed the atoms around this pair to look for other minima, and the lowest that it reached in that way led DFT to the form that counts. Also relaxed: In1–Se2 (4.94 Å) from its first guess, 0.16 eV higher; In2–Se1 (4.67 Å) from a pushed guess, 0.18 eV higher; In1–Se2 (4.67 Å) from a pushed guess, 0.20 eV higher; In1–Se1 (4.81 Å) from a pushed guess, 0.28 eV higher; In2–Se2 (4.81 Å) from a pushed guess, 0.35 eV higher; In1–Se2 (4.67 Å) from its first guess, 0.65 eV higher; In2–Se1 (4.67 Å) from its first guess, 0.71 eV higher; In1–Se1 (4.81 Å) from its first guess, 0.88 eV higher; In2–Se2 (4.81 Å) from its first guess, 0.90 eV higher. In1–Se1 (2.64 Å), In2–Se1 (4.37 Å) and In2–Se2 (2.64 Å) don't count, since in that potential one of the two atoms goes back to its own site.", "The remaining notes are on the crystal's structure and ground state.", "At its size, the gap in r²SCAN+rVV10 is typically 20 to 40% too narrow, by our tests, and can be under half the real one."]}, "run_times": {"this_property": ["The learned potential PET-OMat, relaxations of a supercell with an antisite pair, 2 runs (64 atoms): 55 s (2 defect positions) and 86 s (6 defect positions) on 16 vCPUs (Intel Xeon).", "r²SCAN+rVV10 relaxation in a fixed cell, 12 runs (64 atoms, 9 k-points): from 8.4 min (5 steps) to 41 min (23 steps) on 16 vCPUs, summing to 3.8 h.", "r²SCAN+rVV10 single point, 23 runs (64 atoms): from 3.2 min to 15 min (both of those: 9 k-points, spin-polarised) on 16 vCPUs, summing to 3.3 h.", "r²SCAN+rVV10 single point, 2 runs (4 atoms): 5 s (144 k-points) and 7 s (432 k-points) on 4 vCPUs (AMD EPYC).", "Together these used 113 vCPU-hours.", "Its runs, timed or not, include those on the perfect crystal."]}}